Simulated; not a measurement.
{"formula": "Sc3Ni6P5", "space_group": "Pmmn", "property": "Bader charges", "method": {"name": "r²SCAN, with Bader's analysis of the density", "program": "our DFT code", "known_error": "In our tests on over 100 crystals, our DFT code's and VASP's mean charges of an element differed by 0.01 e in the median, and by about 0.3 e at most, in perchlorates, where our DFT code's match a calculation with all the electrons."}, "notes": ["Sites are numbered by element in the order of the structure's list, and are given only where an element's atoms differ by 0.05 e or more.", "A Bader charge is not an oxidation state: in a salt it's usually smaller, and in an alloy it also counts how the atoms share the space.", "Our own script averages the atoms' charges, and gives any maximum of the density on a bond between two like atoms of a non-metal or metalloid to those atoms.", "Electrons between the atoms, as in an electride, count as an atom's unless the density has a maximum there."], "values": {"mean_charges_e": {"Sc": 1.63, "Ni": -0.08, "P": -0.88}, "charges_of_unlike_sites_e": {"Ni1": -0.17, "Ni2": -0.05, "Ni3": -0.04, "Ni4": -0.1, "P1": -1.03, "P2": -0.75, "P3": -0.92}, "mean_basin_volumes_Å3": {"Sc": 10.3, "Ni": 11.6, "P": 16.7}}, "structure": {"origin_choice": 2, "cell": {"a": 3.627, "b": 11.216, "c": 9.031}, "sites": [["Sc", "2a", 0.25, 0.25, 0.2442], ["Sc", "4e", 0.25, 0.5912, 0.256], ["Ni", "2b", 0.25, 0.75, 0.0206], ["Ni", "2b", 0.25, 0.75, 0.516], ["Ni", "4e", 0.25, 0.0798, 0.4934], ["Ni", "4e", 0.25, 0.5607, 0.8954], ["P", "2a", 0.25, 0.25, 0.6307], ["P", "4e", 0.25, 0.1275, 0.9744], ["P", "4e", 0.25, 0.5807, 0.6526]], "relaxed_in": "r²SCAN", "starting_structure": "a calculated one from the Alexandria database"}, "ground_state": {"method": "r²SCAN", "program": "our DFT code", "energy_above_hull_meV_per_atom": 26, "magnetic_order": "none"}, "run_times": {"this_property": ["Our DFT code, r²SCAN single point with Bader charges (28 atoms, 240 k-points): 88 s on 16 vCPUs (Intel Xeon)."]}}